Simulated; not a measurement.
{"formula": "Co4InO8", "space_group": "Cm", "property": "refractive index and optical absorption", "method": {"name": "r²SCAN+U by independent particles, moved to HSE06's gap, without excitons, local fields, phonons or spin–orbit coupling", "program": "dft", "known_error": "We have no test on magnets, and in our tests on 54 other crystals with direct gaps over 1.2 eV, it missed the refractive index measured below the gap by 3% on average."}, "notes": ["Spin–orbit coupling, which is left out, may change the gap and this spectrum.", "The onsets share the error of HSE06's gap. In our tests on 44 magnetic insulators of 3d metals, HSE06 missed the measured gap, mostly an edge of absorption, by 0.7 eV on average, and was usually too wide.", "Coordinates of k are in the reciprocal axes of the conventional cell.", "The remaining notes are on the crystal's structure and ground state.", "In our tests on oxides, the gap in r²SCAN with a U missed measured ones by 0.5 eV on average, and was about as often too wide as too narrow.", "r²SCAN+U can choose the wrong magnetic order, or give one to a crystal that really has none.", "With a U, an order of the d orbitals can distort a crystal far more than it really does."], "caution": "Some of these results are doubtful; see the notes after them.", "values": {"refractive_index_at_long_wavelengths": 2.45, "electronic_permittivity": 6.02, "refractive_index_at_589_nm": 2.77, "refractive_index_at_589_nm_by_polarisation": {"at 4° from a": 2.68, "along b": 2.68, "nearly perpendicular to the ab plane": 2.93}, "abbe_number": null, "onset_of_direct_absorption_at_1_per_μm_eV": 2.23, "onset_above_band_gap_eV": 0.24, "onset_of_direct_absorption_at_10_per_μm_eV": 2.49, "direct_absorption_at_589_nm_per_μm": 0.34, "efficiency_of_an_ideal_solar_cell_0.5_μm_thick_by_direct_absorption_percent": 17.2}, "structure": {"cell": {"a": 9.99, "b": 5.781, "c": 5.764, "beta": 124.84}, "sites": [["Co", "2a", 0, 0, 0], ["Co", "2a", 0.0001, 0, 0.5153], ["Co", "4b", 0.2428, 0.2429, 0.0003], ["In", "2a", 0.6226, 0, 0.3848], ["O", "2a", 0.2255, 0, 0.7651], ["O", "2a", 0.228, 0, 0.2007], ["O", "2a", 0.7642, 0, 0.237], ["O", "2a", 0.7651, 0, 0.8079], ["O", "4b", 0.013, 0.2158, 0.7655], ["O", "4b", 0.4785, 0.284, 0.2362]], "relaxed_in": "r²SCAN+U (U = 2.3 eV on Co)", "starting_structure": "a calculated one, made by putting other elements into a structure from the Materials Project or the Crystallography Open Database and relaxing it with the learned potential PET-OMat"}, "ground_state": {"method": "r²SCAN+U", "program": "dft", "energy_above_hull_meV_per_atom": 110, "magnetic_order": "ferromagnetic", "kind_of_order_is_decided_in_this_method": false}, "notes_on_the_results": {"notes": ["Every transition is moved up by 1.12 eV, which makes the least direct gap 2.04 eV, as in HSE06. The band gap in HSE06 is 1.99 eV, and without phonons nothing is absorbed between the two.", "The transition across r²SCAN+U's least direct gap, at the zone-boundary point k = (0.5, 0.5, −0.5), is forbidden or nearly so: its Kane energy 2|p|²/m is under 0.01 eV. The first transition at that point whose mean Kane energy is 1 eV or more lies 1.81 eV higher.", "Some polarisation reaches 1 per μm at 2.13 eV, and at 2.27 eV all of them do, a spread of 0.14 eV. The first polarisation lies perpendicular to the ab plane and the last along b, 90° apart.", "Up to 9 eV, the mean ε₂, smoothed by 0.1 eV, has peaks of 3.5 at 3.1 eV, 8.1 at 5.0 eV and 7.5 at 6.7 eV.", "Light of 589 nm lies above the direct gap, so the index there is the real part of a complex one, which we haven't tested and which can change fast with the wavelength. The mean index rises by 0.1383 from 656 to 486 nm, for an Abbe number of 12.8, which doesn't count, since the crystal absorbs at or near those wavelengths.", "Sunlight (AM1.5G) offers 14.9 mA/cm² above the band gap of 1.99 eV, of which a film 500 nm thick on a mirror, with no reflection at its front, absorbs 11.1 by direct transitions. With only the radiative loss of a perfect absorber with that gap, a film's efficiency would be 17.2%. That is as uncertain as the absorption near the edge.", "The shift exceeds the gap that it corrects, so the strength of the absorption near the edge is uncertain. Where that absorption is strong, the index is uncertain too, even at long wavelengths. In a magnet one shift for all transitions is crude, and those within an ion's own shell, which colour many such crystals, are missing.", "The remaining notes are on the crystal's structure and ground state.", "The crystal's structure is within 0.1 Å of space group F-43m.", "The crystal's relaxation began in space group F-43m with 13 atoms in the primitive cell, and didn't keep that symmetry.", "The magnetic order is undecided, since the lowest states are too close to rank with confidence.", "The gap depends on the order: in r²SCAN+U and on the same k-points, another state, with opposed spins and no net moment, has a gap that is 0.23 eV wider."]}, "run_times": {"this_property": ["HSE06 single point with band energies (13 atoms, 60 k-points, bands at 6 k-points, spin-polarised): 2.0 min on 16 vCPUs (Intel Xeon Platinum 8175M).", "r²SCAN+U single point with independent-particle optics (13 atoms, 384 k-points, 119 bands, k·p interpolation between the k-points, spin-polarised): 2.3 min on 16 vCPUs (AMD EPYC).", "r²SCAN+U single point with independent-particle optics (13 atoms, 384 k-points, 1 k-point for the optics, 37 empty bands, spin-polarised): 2.8 min on 16 vCPUs (AMD EPYC).", "Together these used 1.9 vCPU-hours."]}}